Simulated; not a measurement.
{"formula": "BaEuH2Br2", "space_group": "P4mm", "property": "orbital make-up of the electronic states", "method": {"name": "r²SCAN, with Löwdin's projections of the states", "program": "our DFT code", "known_error": "In our tests on 61 crystals, our DFT code and VASP agreed within 0.05 eV on a centre and 1 point on a share nine times in ten, but another choice of orbitals often changes a share by 10 to 60% of itself, and typically moves a centre by 0.1 eV, or by 0.3 for an early metal's d and 0.7 for a metal's p."}, "notes": ["Our DFT code projects the states on free atoms' orbitals, made orthogonal by Löwdin's method, and our own script averages over energy, so counts and shares are approximate.", "A shell's centre is the mean energy of the middle 80% of its filled states, over all its element's atoms, and its marks are the means around their 10% and 90% points. Its count includes its share of the bonds, so a formally empty shell has one too.", "Energies are from the valence-band top, and states are counted down to −12 eV, or −17 for Ba 5p, Eu 5d and Br 4p. A shell may have gaps between its marks, so its centre is a mean and needn't be a level. Weight in a distant band can pull a mark far out, and the centre too.", "The shares of the highest filled and the lowest empty state are means over any states that are degenerate with them. Those within 0.3 eV can differ, since a flatter band nearby can outweigh that state.", "The rest of the states lies in shells that aren't named, such as most elements' outer s, or in no orbital, as between the atoms. Most metals' empty p shells aren't projected on, so their neighbours' counts and shares take in part of that weight.", "The empty d shell of Ba is projected on for the shares, and not for the counts.", "The d shells of Ba and Eu are wide enough to take in part of the neighbours' states, so their weight in the filled states can be too high.", "These states are calculated without spin–orbit coupling, which would split Ba 5p, Br 4p and Eu 4f.", "The remaining notes are on the crystal's structure and ground state.", "r²SCAN can make the volume of a compound of divalent Eu 5% too small.", "r²SCAN puts europium's filled 4f states too high, so the real gap may be much wider than r²SCAN's.", "r²SCAN can choose the wrong magnetic order, or give one to a crystal that really has none."], "caution": "The crystal's structure or ground state is in some doubt; see the notes after the results.", "values": {"filled_shells": {"Ba 5p": {"electrons_per_atom": 5.9, "centre_eV": -14.17, "lower_mark_eV": -14.3, "upper_mark_eV": -13.7}, "Eu 5d": {"electrons_per_atom": 1.2, "centre_eV": null, "lower_mark_eV": null, "upper_mark_eV": -3.3}, "Eu 4f": {"electrons_per_atom": 7.0, "centre_eV": -0.05, "lower_mark_eV": -0.1, "upper_mark_eV": 0.0}, "H 1s": {"electrons_per_atom": 1.4, "centre_eV": -3.54, "lower_mark_eV": -5.1, "upper_mark_eV": -3.2}, "Br 4p": {"electrons_per_atom": 5.6, "centre_eV": -4.94, "lower_mark_eV": -5.8, "upper_mark_eV": -4.0}}, "shares_within_0.3_eV_of_the_valence_band_top_percent": {"Eu 4f": 99}, "shares_within_0.3_eV_of_the_conduction_band_bottom_percent": {"Ba 5d": 56, "Eu 5d": 35, "Eu 4f": 1, "Br 4p": 1, "the rest": 7}, "shares_of_the_highest_filled_state_percent": {"Eu 4f": 98, "Br 4p": 1}, "shares_of_the_lowest_empty_state_percent": {"Ba 5d": 56, "Eu 5d": 36, "Eu 4f": 2, "the rest": 6}}, "structure": {"cell": {"a": 4.352, "c": 7.342}, "sites": [["Ba", "1a", 0, 0, 0], ["Eu", "1b", 0.5, 0.5, 0.3827], ["H", "2c", 0.5, 0, 0.2039], ["Br", "1a", 0, 0, 0.5275], ["Br", "1b", 0.5, 0.5, 0.8314]], "relaxed_in": "r²SCAN", "starting_structure": "a calculated one from the Open Quantum Materials Database"}, "ground_state": {"method": "r²SCAN", "program": "our DFT code", "energy_above_hull_meV_per_atom": 23, "magnetic_order": "antiferromagnetic", "kind_of_order_is_decided_in_this_method": false}, "notes_on_the_results": {"notes": ["Part of Eu 5d lies far down, among the s bands, which pull its lower mark down to −11.9 eV, and can pull its centre too, which comes out at −4.56 eV, so neither is given as a value.", "The highest energy at which Ba 5p holds most of the states is −13.97 eV, and the next band begins 7.75 eV above that.", "The remaining notes are on the crystal's structure and ground state.", "The magnetic order is undecided, since the lowest states are too close to rank with confidence.", "The gap depends on the order: in r²SCAN and on the same k-points, another state, with a net moment of 7.0 μB per formula unit, has a gap that is 0.08 eV narrower."]}, "run_times": {"this_property": ["Our DFT code, r²SCAN single point with density of states, 2 runs (12 atoms, 100 k-points, 648-point k-mesh for the density of states, spin-polarised): 1.8 to 2.0 min each on 16 vCPUs (Intel Xeon).", "Of these, the runs added for the analysis of the shells (methods run: r²SCAN) used 31 vCPU-minutes.", "Of these, the runs added for the analysis of the band edges (methods run: r²SCAN) used 29 vCPU-minutes.", "A calculation may also rest on runs that weren't added for it."]}}